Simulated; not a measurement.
{"series": "MoOBr* → MoBr* + O*, on the clean faces of conductors", "what_changes": "the face", "about": "These values are gathered from the members' own records, and the series may have further members that aren't given here. A pair of members is compared in the methods that have both. The methods disagree on it if two put it in opposite orders, each by more than any stated margin, and it's otherwise too close to tell if one is within that margin. Signs are counted likewise. A percentage is null where the mean size is within the margin. Agreement between methods doesn't show that they're right.", "quantities": [{"quantity": "the reaction's energy, in eV", "methods_and_checks": ["Plane-wave PAW DFT. rev-vdW-DF2 made the structures and vibrations, from starts that learned potentials proposed, and r²SCAN+rVV10, optB88-vdW and RPBE are single points on those structures. optB88-vdW is close kin to rev-vdW-DF2, so their agreement shows little, and RPBE has no dispersion, so it binds large fragments too weakly. A star marks what is adsorbed. Each fragment is alone in its cell on a clean face, where a film that grows is crowded and rough. Energies are electronic, with no zero-point energy unless they say so. Against 9 binding energies of H, O and small molecules on Ru, Rh and Ir, derived from measurements, the mean absolute error was 0.33 eV (29% of the mean size) in rev-vdW-DF2, 0.49 (43%) in r²SCAN+rVV10, 0.33 (29%) in optB88-vdW and 0.29 (25%) in RPBE. In rev-vdW-DF2, all of them were too strong. RPBE's error is mostly that of NH₃ and two alkanes, which it binds too weakly or not at all. In rev-vdW-DF2, 7 differences between them of over 0.2 eV (0.61 on average) were 25% off, and 100% had the right sign. So rev-vdW-DF2 missed our pass mark (0.2 eV and 25%, with differences under 50% off and 85% right in sign). Trends between faces are barely tested. No measured case had a halogen, a precursor or a large ligand, or was on Mo or a compound. In all 26 whole reactions that were checked against tabulated enthalpies (of metal halides, carbonyls and RuO₄), all four methods put the way from the gaseous precursor to the film too far uphill, by a mean 1.6 to 1.9 eV a molecule (47% to 57% of the mean size). Their spread doesn't show this error, and how it's shared among the steps is unknown."], "members": [{"member": "Mo(110)", "rev-vdW-DF2": -0.04, "r²SCAN+rVV10": -0.04, "optB88-vdW": -0.06, "RPBE": -0.11}, {"member": "Mo(111)", "rev-vdW-DF2": 0.1, "r²SCAN+rVV10": 0.12, "optB88-vdW": 0.12, "RPBE": 0.19}, {"member": "Mo(321)", "rev-vdW-DF2": -0.14, "r²SCAN+rVV10": -0.19, "optB88-vdW": -0.14, "RPBE": -0.19}, {"member": "Mo₃Si(110)", "rev-vdW-DF2": 0.31, "r²SCAN+rVV10": 0.42, "optB88-vdW": 0.31, "RPBE": 0.29}, {"member": "Mo₅Si₃(110)", "rev-vdW-DF2": -0.12, "r²SCAN+rVV10": -0.21, "optB88-vdW": -0.11, "RPBE": -0.12}, {"member": "hexagonal MoSi₂(10-11)", "rev-vdW-DF2": 0.04, "r²SCAN+rVV10": -0.18, "optB88-vdW": 0.09, "RPBE": -0.38}, {"member": "tetragonal MoSi₂(110)", "rev-vdW-DF2": 0.79, "r²SCAN+rVV10": 0.83, "optB88-vdW": 0.73, "RPBE": 0.63}, {"member": "tetragonal MoSi₂(112)", "rev-vdW-DF2": -0.05, "r²SCAN+rVV10": 0.0, "optB88-vdW": -0.07, "RPBE": -0.03}, {"member": "β-Mo₂N(001)", "rev-vdW-DF2": 1.28, "r²SCAN+rVV10": 1.38, "optB88-vdW": 1.24, "RPBE": 1.17}], "agreement": {"margin": 0.05, "all methods but RPBE": {"on_each_member's_sign": {"agree": 6, "disagree": 1, "too_close_to_tell": 2}, "on_each_pair's_order": {"agree": 27, "disagree": 2, "too_close_to_tell": 7}}, "all methods": {"on_each_member's_sign": {"agree": 6, "disagree": 1, "too_close_to_tell": 2}, "on_each_pair's_order": {"agree": 27, "disagree": 4, "too_close_to_tell": 5}}, "r²SCAN+rVV10 against rev-vdW-DF2": {"on_each_member's_sign": {"agree": 6, "disagree": 0, "too_close_to_tell": 3}, "on_each_pair's_order": {"agree": 30, "disagree": 2, "too_close_to_tell": 4}, "mean_difference": -0.00444, "mean_absolute_difference_as_percent_of_the_mean_size": 23.7, "mean_absolute_difference_in_changes_between_members_as_percent_of_their_mean_size": 23.0}, "optB88-vdW against rev-vdW-DF2": {"on_each_member's_sign": {"agree": 6, "disagree": 0, "too_close_to_tell": 3}, "on_each_pair's_order": {"agree": 31, "disagree": 0, "too_close_to_tell": 5}, "mean_difference": -0.00667, "mean_absolute_difference_as_percent_of_the_mean_size": 7.7, "mean_absolute_difference_in_changes_between_members_as_percent_of_their_mean_size": 7.6}, "RPBE against rev-vdW-DF2": {"on_each_member's_sign": {"agree": 6, "disagree": 0, "too_close_to_tell": 3}, "on_each_pair's_order": {"agree": 29, "disagree": 4, "too_close_to_tell": 3}, "mean_difference": -0.08, "mean_absolute_difference_as_percent_of_the_mean_size": 32.8, "mean_absolute_difference_in_changes_between_members_as_percent_of_their_mean_size": 30.7}}}, {"quantity": "the barrier, as the rise from the reactants to the highest of them, the top and the products, in eV", "methods_and_checks": ["Plane-wave PAW DFT. rev-vdW-DF2 made the structures and vibrations, from starts that learned potentials proposed, and r²SCAN+rVV10, optB88-vdW and RPBE are single points on those structures. optB88-vdW is close kin to rev-vdW-DF2, so their agreement shows little, and RPBE has no dispersion, so it binds large fragments too weakly. A star marks what is adsorbed. Each fragment is alone in its cell on a clean face, where a film that grows is crowded and rough. Energies are electronic, with no zero-point energy unless they say so. Against 15 barriers of small molecules on Ru, Rh, Ir and NiAl, derived from measurements (three are those of functionals that match molecular beams, one of them RPBE), the mean absolute error was 0.41 eV (46% of the mean size) in rev-vdW-DF2, 0.50 (55%) in r²SCAN+rVV10, 0.35 (39%) in optB88-vdW and 0.16 (18%) in RPBE. On average rev-vdW-DF2 put the 7 from the gas 0.56 eV (77%) too low, the 5 splittings on the surface 0.29 eV (31%) too low and the 3 recombinations 0.28 eV (22%) too high. In rev-vdW-DF2, 29 differences between them of over 0.2 eV (0.87 on average) were 58% off, and 86% had the right sign. So rev-vdW-DF2 missed our pass mark (0.2 eV and 25%, with differences under 50% off and 85% right in sign). RPBE met it. Trends between faces are barely tested. No measured case had a halogen, a precursor or a large ligand, or was on Mo or a silicide. In all 26 whole reactions that were checked against tabulated enthalpies (of metal halides, carbonyls and RuO₄), all four methods put the way from the gaseous precursor to the film too far uphill, by a mean 1.6 to 1.9 eV a molecule (47% to 57% of the mean size). Their spread doesn't show this error, and how it's shared among the steps is unknown."], "members": [{"member": "Mo(110)", "note": "Further bonds part past its top.", "rev-vdW-DF2": 0.35, "r²SCAN+rVV10": 0.33, "optB88-vdW": 0.37, "RPBE": 0.42}, {"member": "Mo(111)", "rev-vdW-DF2": 0.76, "r²SCAN+rVV10": 0.84, "optB88-vdW": 0.75, "RPBE": 0.72}, {"member": "Mo(321)", "rev-vdW-DF2": 0.65, "r²SCAN+rVV10": 0.63, "optB88-vdW": 0.64, "RPBE": 0.57}, {"member": "Mo₃Si(110)", "rev-vdW-DF2": 0.88, "r²SCAN+rVV10": 0.99, "optB88-vdW": 0.86, "RPBE": 0.89}, {"member": "Mo₅Si₃(110)", "note": "On a rigid slab the saddle has no imaginary mode, so its lowest one is left out of the rates.", "rev-vdW-DF2": 0.38, "r²SCAN+rVV10": 0.39, "optB88-vdW": 0.34, "RPBE": 0.06}, {"member": "hexagonal MoSi₂(10-11)", "rev-vdW-DF2": 0.42, "r²SCAN+rVV10": 0.31, "optB88-vdW": 0.42, "RPBE": 0.15}, {"member": "tetragonal MoSi₂(110)", "note": "On a rigid slab the saddle has no imaginary mode, so its lowest one is left out of the rates.", "rev-vdW-DF2": 1.27, "r²SCAN+rVV10": 1.39, "optB88-vdW": 1.19, "RPBE": 1.36}, {"member": "tetragonal MoSi₂(112)", "rev-vdW-DF2": 1.01, "r²SCAN+rVV10": 1.17, "optB88-vdW": 0.99, "RPBE": 1.12}, {"member": "β-Mo₂N(001)", "rev-vdW-DF2": 1.78, "r²SCAN+rVV10": 1.74, "optB88-vdW": 1.67, "RPBE": 1.69}], "agreement": {"margin": 0.05, "all methods but RPBE": {"on_each_member's_sign": {"agree": 9, "disagree": 0}, "on_each_pair's_order": {"agree": 33, "disagree": 1, "too_close_to_tell": 2}}, "all methods": {"on_each_member's_sign": {"agree": 9, "disagree": 0}, "on_each_pair's_order": {"agree": 33, "disagree": 3}}, "r²SCAN+rVV10 against rev-vdW-DF2": {"on_each_member's_sign": {"agree": 9, "disagree": 0}, "on_each_pair's_order": {"agree": 33, "disagree": 0, "too_close_to_tell": 3}, "mean_difference": 0.0322, "mean_absolute_difference_as_percent_of_the_mean_size": 8.9, "mean_absolute_difference_in_changes_between_members_as_percent_of_their_mean_size": 19.6}, "optB88-vdW against rev-vdW-DF2": {"on_each_member's_sign": {"agree": 9, "disagree": 0}, "on_each_pair's_order": {"agree": 33, "disagree": 0, "too_close_to_tell": 3}, "mean_difference": -0.03, "mean_absolute_difference_as_percent_of_the_mean_size": 4.1, "mean_absolute_difference_in_changes_between_members_as_percent_of_their_mean_size": 8.5}, "RPBE against rev-vdW-DF2": {"on_each_member's_sign": {"agree": 9, "disagree": 0}, "on_each_pair's_order": {"agree": 33, "disagree": 1, "too_close_to_tell": 2}, "mean_difference": -0.0578, "mean_absolute_difference_as_percent_of_the_mean_size": 14.4, "mean_absolute_difference_in_changes_between_members_as_percent_of_their_mean_size": 32.8}}}]}